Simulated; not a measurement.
{"formula": "Ta3VMoSe10", "space_group": "R3m", "property": "magnetic ground state among collinear orders", "method": {"name": "r²SCAN+rVV10", "program": "dft", "known_error": "On metals of V to Ni other than oxides and halides in our tests, it told rightly whether a magnet has a net moment or is an antiferromagnet in 82 of 96, made strong magnets' net moments 14% too large on average, and gave moments to 13 of 22 that have no magnetic order. Its competing phases and elements may have used any of our builds. Put on one zero, their energies agreed within 0.13 meV per atom in nine of ten, but about one magnetic run in fifty ended in another state."}, "notes": ["The moments are spins alone, and a site's is that within a sphere whose radius is about 0.4 of its atom's shortest bond.", "A label such as Ta1 counts that element's sites, in the structure's order.", "The values with spin–orbit coupling rest on a further run, with no atom moved and the spins started along c. All the others leave it out.", "Moments that are too large can reverse the polarisation's sign, as they do in iron.", "In our tests, without rVV10, r²SCAN made most magnetic metals' net moments too large, a few by over half. A weak moment can be several times too large, and even a large one may not be real.", "Without a U, r²SCAN+rVV10 can turn an insulating sulfide or selenide with moments into a metal, as r²SCAN did GaV₄S₈ in our tests, though most such metals had no gap in HSE06 either."], "caution": "Some of these results are doubtful; see the notes after them.", "structure": {"cell": {"a": 3.407, "c": 96.661}, "sites": [["Ta", "3a", 0, 0, 0], ["Ta", "3a", 0, 0, 0.1984], ["Ta", "3a", 0, 0, 0.5992], ["V", "3a", 0, 0, 0.3995], ["Mo", "3a", 0, 0, 0.7985], ["Se", "3a", 0, 0, 0.05], ["Se", "3a", 0, 0, 0.0823], ["Se", "3a", 0, 0, 0.2485], ["Se", "3a", 0, 0, 0.2832], ["Se", "3a", 0, 0, 0.4484], ["Se", "3a", 0, 0, 0.482], ["Se", "3a", 0, 0, 0.6493], ["Se", "3a", 0, 0, 0.684], ["Se", "3a", 0, 0, 0.8477], ["Se", "3a", 0, 0, 0.8824]], "relaxed_in": "r²SCAN+rVV10", "starting_structure": "a calculated one, made by putting other elements into a structure from the Materials Project or the Crystallography Open Database and relaxing it with the learned potential PET-OMat"}, "values": {"magnetic_order": "ferromagnetic", "kind_of_order_is_decided_in_this_method": false, "net_moment_μB_per_formula_unit": 3.09, "magnetisation_T": 0.11, "site_moments_μB": {"Ta1": 0.34, "Ta2": 0.34, "Ta3": 0.35, "V": 1.11, "Se1": -0.11, "Se2": -0.11}, "spin_polarisation_at_fermi_level_percent": -22, "with_spin_orbit": {"sizes_of_spin_moments_μB": {"Ta": 0.07, "V": 1.1}, "net_spin_moment_μB_per_formula_unit": 1.43}, "without_it_on_the_same_k_points": {"sizes_of_spin_moments_μB": {"Ta": 0.38, "V": 1.11}, "net_spin_moment_μB_per_formula_unit": 3.32}, "list_of_orders": [{"order": "parallel spins", "energy_meV_per_magnetic_atom": 0}, {"order": "spins opposed in none of the V–V pairs at 3.41 Å, none of the Ta1–V pairs at 6.69 Å and half of the Ta1–Ta3 pairs at 6.82 Å", "energy_meV_per_magnetic_atom": 0.3}, {"order": "Ta opposed to V (spins opposed in none of the V–V pairs at 3.41 Å, all of the Ta1–V pairs at 6.69 Å and none of the Ta1–Ta3 pairs at 6.82 Å)", "energy_meV_per_magnetic_atom": 0.5}]}, "ground_state": {"method": "r²SCAN+rVV10", "program": "dft", "energy_above_hull_meV_per_atom": 26}, "notes_on_the_results": {"notes": ["By their coarse meshes of k-points, the list's energies can be several meV off.", "The polarisation is averaged over about 0.1 eV, and is negative since it favours the minority spin.", "The crystal's relaxation moved far from the starting structure.", "The magnetic order is undecided, since the lowest states are too close to rank with confidence. One of them has a net moment of 1.4 μB per formula unit, and the values are for another.", "This is the lowest state found from 26 collinear starts. The list's distances and energies, per Ta or V atom, are from rougher runs with fewer k-points, on one structure close to the final one. With the two compared states relaxed and with the full k-points, the best other state lies 0.5 meV per Ta or V atom higher. The list leaves out further states, from +1.2 up.", "Spin–orbit coupling takes the ground state's density of states at the Fermi level from 0.32 to 0.48 per eV per atom."]}}